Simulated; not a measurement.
{"formula": "CsYVBr6", "space_group": "P312", "property": "Bader charges", "method": {"name": "r²SCAN+U+rVV10 (U = 1 eV on V), with Bader's analysis of the density", "program": "our DFT code", "known_error": "In our tests on over 100 crystals, our DFT code's and VASP's mean charges of an element differed by 0.01 e in the median, and by about 0.3 e at most, in perchlorates, where our DFT code's match a calculation with all the electrons."}, "notes": ["A Bader charge is not an oxidation state: in a salt it's usually smaller, and in an alloy it also counts how the atoms share the space.", "Our own script averages the atoms' charges, and gives any maximum of the density on a bond between two like atoms of a non-metal or metalloid to those atoms.", "The remaining notes are on the crystal's structure and ground state.", "In our tests on five chlorides and bromides, the gap in r²SCAN with a U was up to 1.5 eV too narrow.", "r²SCAN+U+rVV10 can choose the wrong magnetic order, or give one to a crystal that really has none."], "caution": "The crystal's structure or ground state is in some doubt; see the notes after the results.", "structure": {"cell": {"a": 6.955, "c": 8.186}, "sites": [["Cs", "1a", 0, 0, 0], ["Y", "1d", "1/3", "2/3", 0.5], ["V", "1f", "2/3", "1/3", 0.5], ["Br", "6l", 0.3685, 0.0146, 0.3083]], "relaxed_in": "r²SCAN+U+rVV10 (U = 1 eV on V)", "starting_structure": "a calculated one from the Alexandria database"}, "values": {"mean_charges_e": {"Cs": 0.88, "Y": 2.1, "V": 1.36, "Br": -0.72}, "mean_basin_volumes_Å3": {"Cs": 39.4, "Y": 14.7, "V": 12.4, "Br": 39.6}}, "ground_state": {"method": "r²SCAN+U+rVV10", "program": "our DFT code", "energy_above_hull_meV_per_atom": 51, "magnetic_order": "ferromagnetic", "kind_of_order_is_decided_in_this_method": false}, "notes_on_the_results": {"notes": ["The basins leave out 11% of the cell, where the density is under 0.001 electrons per bohr³.", "The remaining notes are on the crystal's structure and ground state.", "The magnetic order is undecided, since the lowest states are too close to rank with confidence."]}, "run_times": {"this_property": ["Our DFT code, r²SCAN+U+rVV10 single point with Bader charges (9 atoms, 150 k-points, spin-polarised): 31 s on 16 vCPUs (Intel Xeon)."]}}